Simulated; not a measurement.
{"formula": "Ti4CoGe", "space_group": "P4/mcc", "property": "relaxed structure and formation energy", "method": {"name": "r²SCAN", "program": "dft", "known_error": "On alloys and other crystals with few anions or none in our tests, it missed measured formation enthalpies by 0.05 eV per atom and volumes by 1.5% on average. Its competing phases and elements may have used any of our builds. Put on one zero, their energies agreed within 0.13 meV per atom in nine of ten, but about one magnetic run in fifty ended in another state."}, "notes": ["A learned potential took the relaxation's first steps, and DFT finished it. No distortion of lower symmetry was looked for, except any that an order of spins or orbitals brings, so the crystal may be unstable against one.", "The hull is built from a list of measured and predicted phases of these elements, in the same method. Most of those were relaxed by a learned potential and then loosely by DFT, which in a few left the potential's cell as it was.", "In our tests the cohesive energies of 22 transition metals missed by 0.4 eV per atom on average, and a compound carries its elements' errors in proportion.", "The states at the Fermi level are averaged over about 0.1 eV.", "The formation energy is relative to ω-Ti (lower in r²SCAN than its usual form), ferromagnetic fcc Co (lower in r²SCAN than its usual form) and diamond Ge.", "Our list of phases has no other structure of this formula, so none was compared.", "r²SCAN puts the magnetic metals Cr, Fe and Co too low in energy beside many of their compounds, so one that has been made can seem unstable, most of all where that element is among its competing phases. In our tests, the formation energies of CoSb, Co₂P, Zr₂Co, HfCo₂, FeGe, FeSi and Cr₃Si lay about 0.1 to 0.2 eV per atom above measured ones, but those of Pt's alloys with Cr or Fe (CrPt₃, FePt, FePt₃ and Fe₃Pt) lay about as far below."], "caution": "Some of these results are doubtful; see the notes after them.", "structure": {"cell": {"a": 6.053, "c": 5.114}, "sites": [["Ti", "8m", 0.1496, 0.326, 0], ["Co", "2a", 0, 0, 0.25], ["Ge", "2c", 0.5, 0.5, 0.25]], "relaxed_in": "r²SCAN", "before_relaxation": {"source": "a calculated one from the Alexandria database", "space_group": "P4/mcc", "cell": {"a": 6.076, "c": 5.096}, "sites": [["Ti", "8m", 0.1471, 0.3272, 0], ["Co", "2a", 0, 0, 0.25], ["Ge", "2c", 0.5, 0.5, 0.25]]}}, "values": {"formation_energy_eV_per_atom": -0.367, "energy_above_hull_meV_per_atom": 105, "cohesive_energy_eV_per_atom": 4.92, "band_gap_eV": 0.0, "states_at_fermi_level_per_eV_per_atom": 1.23, "unenhanced_sommerfeld_coefficient_mJ_per_K2_per_mol_of_atoms": 2.91, "density_g_per_cm3": 5.73, "volume_Å3_per_atom": 15.61, "magnetic_order": "antiferromagnetic", "kind_of_order_is_decided_in_this_method": true, "net_moment_μB_per_formula_unit": 0.0, "dimensions_of_bonding": 3, "is_polar": false, "nearest_neighbours_Å": {"Ti–Co": 2.52, "Ge–Ge": 2.56}, "neighbours": {"Ti": "2 Co at 2.52 Å, 2 Ge at 2.69 Å and 11 Ti at 2.78 to 3.35 Å", "Co": "8 Ti at 2.52 Å and 2 Co at 2.56 Å", "Ge": "2 Ge at 2.56 Å and 8 Ti at 2.69 Å"}, "lowest_mixture_of_other_formulas": [{"formula": "Ti2Ge", "space_group": "P-62m", "share_of_atoms": 0.5, "formation_energy_eV_per_atom": -0.67, "structure_is_from": "Alexandria"}, {"formula": "TiCo", "space_group": "Pm-3m", "share_of_atoms": 0.333, "formation_energy_eV_per_atom": -0.408, "structure_is_from": "the Materials Project"}, {"formula": "Ti", "share_of_atoms": 0.167}], "energy_above_that_mixture_meV_per_atom": 105}, "notes_on_the_results": {"notes": ["Only some starts reach its moments, and DFT often gives such a metal moments that the real one lacks, so this one's may not be real."]}, "run_times": {"relaxation_and_ground_state": ["The learned potential PET-OMat, first guess at the structure, which DFT may not use (12 atoms): 8 s on 4 vCPUs (AMD EPYC).", "r²SCAN single point, 21 runs (12 atoms): from 12 s (160 k-points, light settings) to 58 s (160 k-points, spin-polarised, light settings) on 4 vCPUs (Intel Xeon), summing to 13 min.", "r²SCAN single point, 30 runs (spin-polarised): from 14 s (24 atoms, 80 k-points, light settings) to 68 s (24 atoms, 96 k-points, light settings) on 16 vCPUs, summing to 15 min.", "r²SCAN relaxation, 4 runs (12 atoms): from 7 s (448 k-points, 4 steps) to 15 s (200 k-points, 6 steps) on 16 vCPUs, summing to 49 s.", "r²SCAN single point with band energies (12 atoms, 448 k-points, bands at 226 k-points, spin-polarised): 23 s on 16 vCPUs (AMD EPYC).", "Together these used 5.3 vCPU-hours."]}}